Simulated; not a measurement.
{"defect": "interstitial N", "stack": "monoclinic ZrO₂(010) between TiN(001) electrodes", "series": ["Interstitial N, in a stack of monoclinic ZrO₂(010) between TiN(001) electrodes, by its depth", "Interstitials at interface 1, in a stack of monoclinic ZrO₂(010) between TiN(001) electrodes, by the element", "Interstitial N at the interface, for monoclinic ZrO₂ between electrodes, by the electrode"], "model": "The clean cell has 288 atoms and an area of 108 Å², with sides of 10.7 and 10.8 Å. It repeats the electrode and the oxide with no vacuum, so it's a shorted capacitor with two interfaces, whose outer planes of metal are 21.6 Å apart. The electrode is 5 atomic planes of rock-salt TiN(001). It's strained by +3.3% and −2.3% in the plane, to fit the oxide, which has r²SCAN's lattice. The oxide has its exact formula, with no further oxygen for the electrode. From interface 1 to 2, its planes of 8 cations have 12, 12, 16, 16, 16, 16, 13 and 11 O atoms before, between and after them. The electrode has drawn O outwards, so that the oxide's outer layers are rebuilt and have O vacancies of their own. The learned potential PET-MAD annealed its faces from 2200 K, with springs that kept the electrode whole and the layers from mixing. r²SCAN took the lowest of 3 such stacks, tried 14 local disturbances on it (none of the last round lowered it by over 0.06 eV), and relaxed its atoms and period. It is one model, and a real interface has many structures. This stack's scavenging energies on an inner site of N are for the electrode's middle plane. ", "method": "Plane-wave PAW DFT, with waves that fade out about a cutoff of 510 eV and end at 561, a shifted 2×2×1 k-mesh and 0.2 eV of Gaussian smearing, extrapolated to none. The meta-GGA r²SCAN relaxed all the atoms. The screened hybrid HSE06, the meta-GGA LAK and the GGA PBEsol are single points on its structures. Each functional's last run had a search for lower electronic states, and a free spin unless a note says otherwise. A hybrid gives the oxide the widest gap of these, and is the least suited to the metal. The learned potential PET-MAD tried it in 14 voids of this region, and relaxed 30 more starts around the best. r²SCAN relaxed 1 of the resulting forms. Before r²SCAN's lowest form was chosen, another learned potential relaxed 64 distortions of the best so far, and r²SCAN relaxed 2 of the new forms that it gave. The lattice is the clean stack's. Every formation energy includes r²SCAN's step to a 4×4×1 mesh, which is +0.04 eV. The oxide's band edges are its bulk's in the same functional, lined up by the potential at its inner atoms. The cell is neutral, so any charge on the defect comes from the electrodes, whose Fermi level sets it. Every value is for this cell's 9.2 × 10¹³ defects per cm², with no correction to a lone defect. Inside the oxide that density favours smaller charges, lowers a positive defect's levels and raises a negative one's. No value has vibrations or temperature.", "known_errors": "Against 10 measured barriers for electrons, in stacks with stoichiometric interfaces, HSE06 was 1.34 eV off on average (42% of their size), mostly too low. That failed our check, as it did no better between like cases than predicting no change. Against 8 measured barriers for electrons, in stacks with oxidised interfaces, HSE06 was 0.80 eV off on average (25% of their size), mostly too low. That failed our check, as it did no better between like cases than predicting no change. A defect's shift of the barrier had the measured sign in 9 of 9 cases in HSE06, as a median over sites, though 7 of those medians were under 0.1 eV. No formation energy or size of a shift was checked. Where this model's barriers differ from a real gate's, a defect inside the oxide can take another charge there, and its energy differs by about its charge times that. In r²SCAN, doubling the cell's area (at one k-point) lowered the formation energies of charged defects inside the oxide by 0.07 to 0.21 eV in HfO₂ (four cases, averaging 3.5% of their mean size) and by 0.4 to 0.5 eV in SiO₂ (three, 23%). It moved two in amorphous Al₂O₃ by −0.1 and +0.7 eV, the second of which had rebuilt the small cell's glass, and two at an interface by up to 0.06 eV. A harder search, from other random starts, agreed within 0.02 eV in 22 of 23 sampled cases, and lowered one O vacancy in a glass by 1.4 eV (23%). Both used only PET-MAD. Further starts from another learned potential lowered 5 of 50 cases by over 0.1 eV, by a median of 0.4 eV (19%) and up to 4.8, and the method says whether this case had those. No search annealed, so a lower form can still be missed, above all in a glass.", "notes": ["In PBEsol the oxide's inner atoms hold a little charge at the Fermi level, in the tails of the electrode's states or in states of their own."], "conventions": "A formation energy exchanges atoms with N₂ molecules. Edges and peaks count from the Fermi level, and the near atoms' places from the defect, with z rising through the oxide from interface 1 to 2. The barrier runs from the Fermi level to the oxide's conduction edge. The bands' shift fades towards a far electrode because the two are shorted. The barrier's shift follows that of the bands back to the nearer interface, and a positive one raises the electrode's effective work function. A peak is one in the density of Kohn–Sham states on the oxide's atoms near the defect, between −5 and +2.8 eV, and isn't a charge transition level. An orbital of both spins that lay wholly on those atoms would count as two states.", "formation_energy_eV": {"HSE06": -2.59, "LAK": -2.71, "r²SCAN": -2.69, "PBEsol": -2.24}, "electron_barrier_of_the_clean_interface_eV": {"HSE06": 0.57, "LAK": 0.39, "r²SCAN": 0.38, "PBEsol": 0.32}, "shift_of_that_barrier_eV": {"HSE06": 0.44, "LAK": 0.39, "r²SCAN": 0.4, "PBEsol": 0.33}, "agreement_of_the_functionals": {"formation_energy": "the same sign in all, with a spread of 0.47 eV, or 18% of its mean size", "shift_of_the_barrier": "the same sign in all, with a spread of 0.11 eV, or 28% of its mean size"}, "relaxed_structure": {"r²SCAN": {"bonds_angstrom": {"N289": {"Ti111": 2.0, "Zr129": 2.09, "Zr135": 2.1, "Zr130": 2.24}}, "new_bonds_between_host_atoms_angstrom": {"O123–Zr155": 2.11, "O123–Zr157": 2.1, "Zr129–O140": 2.19, "Zr129–O147": 2.64}, "broken_bonds_angstrom": {"N107–Zr129": 2.95, "Ti111–O123": 4.39, "O123–Zr135": 3.46, "Zr134–O148": 2.96}, "largest_move_of_a_host_atom_angstrom": {"within 5 Å": 2.2, "beyond": 0.31}, "near_atoms_angstrom": {"N289": [0.0, 0.0, 0.0], "Ti111": [-0.13, -0.07, -1.99], "Zr129": [-0.64, -1.75, 0.94], "Zr135": [-0.04, 2.09, 0.23], "Zr130": [2.17, -0.33, 0.49], "O123": [0.71, -0.6, 2.28], "O126": [1.57, -2.35, 0.07], "N106": [2.02, -0.42, -1.95], "O127": [2.23, 1.76, 0.17], "N99": [0.21, 2.11, -1.97], "N107": [-0.4, -2.15, -1.97], "N100": [-2.14, 0.38, -2.1], "O140": [-1.88, -0.62, 2.36], "O151": [0.17, 2.07, 2.29], "O145": [-2.53, -1.96, 0.09], "O121": [-1.96, 2.53, 0.03], "Zr155": [-0.65, 0.52, 3.45]}}}, "other_minima_without_the_electronic_search": {"r²SCAN": [{"eV_higher": 0.46, "bonded_to": "three Zr and one Ti"}, {"eV_higher": 0.78, "bonded_to": "three Zr and one Ti"}]}, "electrons": {"HSE06": {"oxide_edges_nearest_the_defect_in_the_clean_stack_eV": {"valence": -4.64, "conduction": 0.57}, "those_edges_as_the_layer_of_defects_shifts_them_eV": {"valence": -4.32, "conduction": 0.89}, "peaks_that_it_adds_in_that_gap": "none found", "bader_electrons_gained_by_the_electrode": -1.16, "bader_charges": {"N289": -1.69, "Ti111": 2.0, "Zr129": 2.65, "Zr135": 2.57, "Zr130": 2.64}, "their_changes_from_the_clean_stack": {"Ti111": 0.14, "Zr129": 0.06, "Zr135": 0.0, "Zr130": 0.07}, "spin_on_the_near_atoms_muB": 0.01, "shift_of_the_oxide's_bands_eV_by_distance_from_that_interface": {"5 Å": 0.32, "8 Å": 0.31, "11 Å": 0.24, "14 Å": 0.18, "17 Å": 0.12}}, "LAK": {"oxide_edges_nearest_the_defect_in_the_clean_stack_eV": {"valence": -3.9, "conduction": 0.39}, "those_edges_as_the_layer_of_defects_shifts_them_eV": {"valence": -3.61, "conduction": 0.67}, "peaks_that_it_adds_in_that_gap": "none found", "bader_electrons_gained_by_the_electrode": -1.15, "bader_charges": {"N289": -1.69, "Ti111": 2.01, "Zr129": 2.63, "Zr135": 2.58, "Zr130": 2.64}, "their_changes_from_the_clean_stack": {"Ti111": 0.13, "Zr129": 0.05, "Zr135": 0.0, "Zr130": 0.07}, "spin_on_the_near_atoms_muB": 0.0, "shift_of_the_oxide's_bands_eV_by_distance_from_that_interface": {"5 Å": 0.28, "8 Å": 0.28, "11 Å": 0.2, "14 Å": 0.15, "17 Å": 0.11}}, "r²SCAN": {"oxide_edges_nearest_the_defect_in_the_clean_stack_eV": {"valence": -3.78, "conduction": 0.38}, "those_edges_as_the_layer_of_defects_shifts_them_eV": {"valence": -3.49, "conduction": 0.67}, "peaks_that_it_adds_in_that_gap": "none found", "bader_electrons_gained_by_the_electrode": -1.11, "bader_charges": {"N289": -1.65, "Ti111": 1.94, "Zr129": 2.6, "Zr135": 2.53, "Zr130": 2.6}, "their_changes_from_the_clean_stack": {"Ti111": 0.12, "Zr129": 0.06, "Zr135": 0.0, "Zr130": 0.07}, "spin_on_the_near_atoms_muB": 0.0, "shift_of_the_oxide's_bands_eV_by_distance_from_that_interface": {"5 Å": 0.29, "8 Å": 0.28, "11 Å": 0.21, "14 Å": 0.15, "17 Å": 0.1}}, "PBEsol": {"oxide_edges_nearest_the_defect_in_the_clean_stack_eV": {"valence": -3.27, "conduction": 0.32}, "those_edges_as_the_layer_of_defects_shifts_them_eV": {"valence": -3.04, "conduction": 0.56}, "peaks_that_it_adds_in_that_gap": "none found", "bader_electrons_gained_by_the_electrode": -1.03, "bader_charges": {"N289": -1.57, "Ti111": 1.83, "Zr129": 2.49, "Zr135": 2.42, "Zr130": 2.48}, "their_changes_from_the_clean_stack": {"Ti111": 0.11, "Zr129": 0.06, "Zr135": 0.0, "Zr130": 0.06}, "spin_on_the_near_atoms_muB": 0.0, "shift_of_the_oxide's_bands_eV_by_distance_from_that_interface": {"5 Å": 0.24, "8 Å": 0.23, "11 Å": 0.16, "14 Å": 0.11, "17 Å": 0.07}}}, "run_times": ["survey of an interstitial's places with the learned potential PET-MAD (289 atoms): 243 s on 16 vCPUs (AMD EPYC).", "search of the defect's forms with the learned potential PET-MAD (289 atoms): 432 s on 16 vCPUs (AMD EPYC).", "relaxation with r²SCAN (288 atoms): 156 s on 16 vCPUs (AMD EPYC).", "single point with r²SCAN, 5 runs (288 to 289 atoms): 542 to 1,133 s each on 32 vCPUs (AMD EPYC, AMD EPYC 9755).", "relaxation with r²SCAN, 5 runs (288 to 289 atoms): 339 to 1,094 s each on 32 vCPUs (AMD EPYC, AMD EPYC 9755).", "relaxations with a learned potential, and not DFT (289 atoms): 16 s on one shared H100.", "single point with HSE06 (288 atoms): 288 s on one H200.", "run in the DFT code that needed a larger machine (289 atoms): 2,080 s on 60 vCPUs (AMD EPYC).", "single point with HSE06 (289 atoms): 211 s on one H100.", "single point with LAK, 2 runs (288 to 289 atoms): 827 to 1,644 s each on 32 vCPUs (AMD EPYC, AMD EPYC 9755).", "single point with PBEsol, 2 runs (288 to 289 atoms): 513 to 2,527 s each on 32 vCPUs (AMD EPYC, AMD EPYC 9755)."]}